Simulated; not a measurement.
{"formula": "La3Te4", "space_group": "I-43d", "property": "sound speeds, the Debye temperature, and rough estimates of the thermal conductivity", "method": {"name": "Christoffel's equation for sound, starting from the crystal as relaxed in optB86b-vdW", "program": "VASP 6.6.1", "run_in": "optB86b-vdW", "by_quantity": ["Debye temperature, longitudinal speed of sound, transverse speed of sound: optB86b-vdW, from the elastic constants"], "in_general": "The elastic constants, from strained cells in the ground state's own method, give the speeds and the Debye temperature. Cahill's model gives the conductivity of a glass, and Slack's formula a rough one for the crystal, with no scattering calculated and the anharmonicity guessed from Poisson's ratio. In our test on 51 measured crystals, with r²SCAN's elastic constants, Slack's was typically off by a factor of 2.6, either way. The ground state's own program gives the stresses. Our own scripts fit the elastic constants to them, and apply the published formulas."}, "values": {"longitudinal_sound_speed_of_a_polycrystal_in_km/s": 3.65, "shear_sound_speed_of_a_polycrystal_in_km/s": 1.97, "Debye_mean_of_the_sound_speeds_in_km/s": 2.19, "highest_sound_speed_in_any_direction_in_km/s": 3.82, "lowest_sound_speed_in_any_direction_in_km/s": 1.83, "acoustic_impedance_of_a_polycrystal_in_MRayl": 25.3, "Debye_temperature_from_the_elastic_constants_in_K": 206, "least_lattice_thermal_conductivity_at_300_K_by_Cahill's_model_in_W/(m_K)": 0.41, "lattice_thermal_conductivity_at_300_K_by_Slack's_formula_in_W/(m_K)": null}, "structure": {"cell": {"a": 9.614}, "sites": [["La", "12a", 0.375, 0, 0.25], ["Te", "16c", 0.0763, 0.0763, 0.0763]], "relaxed_in": "optB86b-vdW", "starting_structure": "a measured one from the Crystallography Open Database"}, "notes_on_the_results": {"notes": ["Sound, from the elastic constants by VASP's optB86b-vdW: in a polycrystal 3.65 km/s lengthwise and 1.97 in shear, from a bulk modulus of 56.5 GPa, a shear modulus of 26.9 GPa and a density of 6.93 g/cm³. Its acoustic impedance is 25.3 MRayl.", "The three waves' speeds in km/s are 3.82, 1.83 and 1.83 along a. Over all directions they range from 1.83 to 3.82.", "Debye temperature: 206 K, from a mean speed of 2.19 km/s, which is over the single crystal's directions and weights the slowest waves most.", "Cahill's model gives 0.41 W/(m K) at 300 K for the conductivity that its lattice would have as a glass, which is roughly the least that it could have.", "In optB86b-vdW it is a metal, whose electrons carry and scatter heat, so Slack's estimate is left out."]}, "run_times": {"this_calculation": ["The learned potential PET-OMat, finite-difference Hessian to precondition DFT's relaxation, 2 runs (14 atoms): 10 to 12 s each on 4 vCPUs (Intel Xeon).", "VASP, optB86b-vdW relaxation in a fixed cell for the elastic constants, 2 runs (14 atoms, 7×7×7 k-mesh, 4 steps): 18 to 37 min each on 16 vCPUs.", "Together these used 15 vCPU-hours."]}}